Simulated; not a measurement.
{"formula": "Cs2HfF6", "space_group": "P-3m1", "property": "the optical frequencies, with the atoms that move in each", "method": {"name": "lattice dynamics at Γ, starting from the crystal as relaxed in HSE06+D3", "program": "our DFT code", "run_in": "HSE06+D3", "as_run": ["Our DFT code calculated the vibrations at Γ by perturbation theory in HSE06+D3, for the relaxed crystal."], "in_general": "The harmonic frequencies at the zone centre of the primitive cell are calculated in the ground state's own method and magnetic order, for a metal or an insulator. They leave out the longitudinal shift, anharmonicity and the rest of the zone, so they can't show that a crystal is stable. Against 15 or more crystals' measurements, r²SCAN's and HSE06's highest frequency was typically 2 or 3% off, more if soft. Our DFT code gives the force constants, or VASP the forces on displaced atoms, from which our own scripts take them. The scripts impose the crystal's symmetry and the acoustic sum rule, and find the modes."}, "notes": ["Our DFT code calculated the vibrations at Γ by perturbation theory in HSE06+D3, for the relaxed crystal."], "values": {"lowest_optical_vibration_at_Γ_in_cm⁻¹": 57, "highest_vibration_at_Γ_without_the_longitudinal_shift_in_cm⁻¹": 587}, "structure": {"cell": {"a": 6.359, "c": 4.959}, "sites": [["Cs", "2d", "1/3", "2/3", 0.3051], ["Hf", "1a", 0, 0, 0], ["F", "6i", 0.1518, 0.8482, 0.7777]], "relaxed_in": "HSE06+D3", "starting_structure": "a measured one from the Crystallography Open Database"}, "notes_on_the_results": {"notes": ["Optical vibrations at Γ in cm⁻¹, each with the element that has the largest share of its kinetic energy: 57 (100% Cs), 66 (52% Cs), 67 (×2, 60% Cs), 68 (100% F), 78 (×2, 60% F), 79 (×2, 52% Cs), 140 (×2, 100% F), 156 (100% F), 163 (75% F), 201 (×2, 72% F), 235 (×2, 100% F), 249 (100% F), 467 (86% F), 473 (×2, 84% F), 479 (×2, 100% F), 587 (100% F). In a polar crystal these are the transverse frequencies.", "Each element's frequency in cm⁻¹, if one of its atoms moved in every primitive cell, all in step, with the other atoms held, as a root mean square over sites and directions: Cs 61, Hf 212 and F 308. The root mean square of all the frequencies at Γ, with the three acoustic ones as zero, is 262 cm⁻¹."]}, "run_times": {"this_calculation": ["Our DFT code, HSE06+D3 DFPT Γ-point phonons with their ground state (9 atoms, 60 k-points): 6.0 min on 16 vCPUs (AMD EPYC)."]}}